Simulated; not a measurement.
{"formula": "Ti4PdCu", "space_group": "P4/mmm", "property": "optical response and colour of a metal", "method": {"name": "r²SCAN", "program": "dft", "known_error": "In our tests on 21 metals, its reflectance near 633 nm missed the measured one by 4 percentage points in the median, but by 19 to 28 in copper, TiN and AuAl₂, and in an earlier test by 38 in VN."}, "notes": ["The spectrum is that of independent particles, without local fields or spin–orbit coupling. The free electrons' damping isn't calculated, but taken as 0.1 eV. The transitions between bands are smeared by 0.1 eV, and their lifetimes, which would smooth peaks and dips, are left out.", "A reflectance is a flat surface's at normal incidence, and the colour is that of its mirror reflection in daylight. They and ε are means over polarisations. The film is free-standing and has that mean ε, and the sunlight is AM1.5G. The sphere is far smaller than the wavelength, and a value for a range is a mean over photon energy.", "The lowest plasmon is taken as the first energy at which ε₁ rises through zero with an ε₂ under 2, or under 5 if that zero is sharp. The strongest peak of energy loss can lie far higher. Over 8 eV ε₁ often grazes zero, so the plasmon can be many eV wide, and another zero could have counted. Its energy hasn't been tested against measurement."], "values": {"unscreened_plasma_energy_of_free_electrons_eV": 3.18, "least_unscreened_plasma_energy_over_polarisations_eV": 2.68, "polarisation_of_plasmon_and_onset": "across c", "lowest_plasmon_eV": 11.88, "interband_onset_eV": null, "reflectance_percent": {"450 nm": 57, "550 nm": 63, "633 nm": 63, "650 nm": 63}, "permittivity_at_633_nm": {"ε1": -3.6, "ε2": 33}, "interband_ε2": {"0.5 eV": 75, "0.75 eV": 55, "1 eV": 32, "1.25 eV": 29, "1.5 eV": 33, "2 eV": 31, "3 eV": 12, "5 eV": 7.7}, "plasmonic_quality_−ε1/ε2_at_633_nm": 0.11, "colour_CIELAB": {"L*": 83, "a*": -2, "b*": 5, "C*": 5}, "sunlight_absorbed_by_an_opaque_piece_percent": 40, "daylight_through_a_10_nm_film_percent": 16, "width_of_hyperbolic_range_eV": 0.0, "absorption_of_a_small_sphere_in_water_um2_per_um3": {"400 to 700 nm": 15, "700 to 1350 nm": 3.9}, "mean_interband_ε2_from_800_to_2500_nm": 43}, "structure": {"cell": {"a": 2.925, "c": 10.942}, "sites": [["Ti", "2g", 0, 0, 0.3426], ["Ti", "2h", 0.5, 0.5, 0.1693], ["Pd", "1a", 0, 0, 0], ["Cu", "1d", 0.5, 0.5, 0.5]], "relaxed_in": "r²SCAN", "starting_structure": "a calculated one from the Open Quantum Materials Database"}, "ground_state": {"method": "r²SCAN", "program": "dft", "energy_above_hull_meV_per_atom": 9, "magnetic_order": "none"}, "notes_on_the_results": {"notes": ["The free electrons' plasma energy is 3.18 eV (3.4 across c and 2.7 along c). The plasmon is given for light polarised across c, where the crystal conducts best. That polarisation's ε₁ first rises through zero at 0.44 eV, but with an ε₂ of 61 that is too damped to count as a plasmon. The lowest zero that is sharp, or has little loss, is the plasmon at 11.88 eV.", "Up to 8 eV, the mean ε₂ of the transitions between bands has local peaks of 76 at 0.5 eV and 16 at 3.6 eV. For light polarised across c, the ε₂ of the transitions between bands is already over 1 at 0.3 eV, the lowest energy that is looked at, so no onset is given. A clear window, in which it stays under 1 just above the plasmon, is looked for only where the plasmon lies under 5 eV.", "At 633 nm, depending on the polarisation, it reflects 62% across c and 66% along c, a contrast of 3 points by the unrounded values.", "Between 0.5 and 5 eV, a small sphere of it in water absorbs with its most prominent peak at 3.00 eV, where its cross-section for each volume is 27 μm² per μm³ and ε is −0.89 + 8.1i for the polarisation that absorbs most. By 5 eV that cross-section has risen further, to 70. The sphere's plasmon needs ε₁ near −3.5 and a small ε₂.", "From 3.49 eV to 3.97 eV, ε₁ is negative for one polarisation and positive for another, and that is the widest of several such stretches. But to count as hyperbolic it has to be larger in size than ε₂ in both, and no such range is 0.05 eV wide. Within that stretch it comes nearest at 3.69 eV, where ε is −4.7 + 16i across c and 4.2 + 15i along c."]}, "run_times": {"this_property": ["r²SCAN single point with independent-particle optics (6 atoms, 676 k-points, 338-point k-mesh for the optics, 98 bands, k·p interpolation between the k-points): 91 s on 4 vCPUs (AMD EPYC)."]}}